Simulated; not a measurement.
{"formula": "YSnF7", "space_group": "P2_1/c", "property": "point defect", "of": {"defect": "Mg on Y's site"}, "method": {"name": "HSE06 supercell at one k-point, with the atoms held where r²SCAN left them after a search in PBEsol, and corrected for its size", "program": "VASP 6.6.1, with our DFT code for the band gap and the permittivities, and pydefect 0.10.1 for the correction", "known_error": "Only two deep acceptors' levels were checked, which were 0.06 and 0.13 eV deeper than measured; it binds localised holes less deeply than our study in r²SCAN, by up to 2 eV in the widest gaps."}, "notes": ["Charges from +1 to −1 were calculated, in a supercell of 72 atoms whose images lie 10.5 Å apart. There, at one mean-value k-point, away from Γ, VASP relaxed eleven defect structures with PBEsol, and then, with r²SCAN, the best at each charge that the defect held. A relaxation stops, often at its first step in the second functional, once it is predicted to gain under 4 meV more in the first or 8 meV in the second, and that gain is counted. One that runs out of steps may have up to 50 meV left. The size correction (after Kumagai and Oba) uses a static permittivity of 5.8 to 6.6 by axis.", "VASP then ran HSE06 on three of the defect's structures and on the perfect cell, with the atoms held. Those are the states that were stable in r²SCAN or might become so, and the hybrid hasn't tested any other charge. The valence-band top is the perfect cell's highest level, moved by r²SCAN's step from its k-point to the true top, and the gap of 7.7 eV is HSE06's by our DFT code. These values leave out spin–orbit coupling, which hardly changes the ground state's gap.", "Each charge's spin was chosen at a k-point that splits degenerate levels, and in PBEsol unless another came close there, so a higher one may be the true one. Only the nearest neighbours are listed, so longer bonds may be left out.", "The remaining notes are on the crystal's structure and ground state.", "The gap of a halide in r²SCAN is typically 25 to 35% too narrow, by our tests."], "caution": "Some of these results are doubtful; see the notes after them.", "structure": {"cell": {"a": 8.868, "b": 5.563, "c": 11.966, "beta": 117.62}, "sites": [["Y", "4e", 0.1866, 0.2416, 0.2654], ["Sn", "4e", 0.2719, 0.7433, 0.0431], ["F", "4e", 0.0226, 0.7415, 0.9462], ["F", "4e", 0.0327, 0.5864, 0.7332], ["F", "4e", 0.2558, 0.5448, 0.1741], ["F", "4e", 0.2723, 0.0252, 0.1426], ["F", "4e", 0.2782, 0.055, 0.4553], ["F", "4e", 0.2908, 0.5492, 0.4171], ["F", "4e", 0.479, 0.2268, 0.3605]], "relaxed_in": "r²SCAN", "starting_structure": "a calculated one from the Materials Project"}, "values": {"host_band_gap_eV": 7.67, "stable_charges": [1, 0, -1], "further_charges_may_be_stable": true, "transition_levels": [{"charges": "+1/0", "above_valence_band_eV": 1.28, "below_conduction_band_eV": 6.39}, {"charges": "0/-1", "above_valence_band_eV": 1.86, "below_conduction_band_eV": 5.81}]}, "ground_state": {"method": "r²SCAN", "program": "our DFT code", "energy_above_hull_meV_per_atom": 0, "magnetic_order": "none"}, "notes_on_the_results": {"notes": ["As the Fermi level rises through the gap, the defect's charge goes from +1 to 0, then −1. (+1/0) lies 1.28 eV above the valence-band top and 6.39 eV below the conduction-band bottom. (0/−1) lies 1.86 eV above the valence-band top and 5.81 eV below the conduction-band bottom.", "Counting from the valence-band top, the study from r²SCAN's energies, in the same gap, has (0/−1) at 3.40 eV. That study's energy at a charge of 0 isn't plain r²SCAN's, whose self-interaction tends to spread a carrier. The trapped hole's energy is taken from its orbital, as calculated in the same structure without that carrier.", "At a charge of −1, it has 8 F at 2.01 to 2.43 Å, where Y had 8 F at 2.17 to 2.35 Å. At a charge of 0, with one unpaired electron and 70% of the atoms' spin on one F, it has 7 F at 1.97 to 2.35 Å, where Y had 8 F at 2.17 to 2.35 Å (of which 1 F is now 2.56 Å away), and lies 0.4 Å off the site. At a charge of +1, with two unpaired electrons and 95% of the atoms' spin on four F, it has 8 F at 1.96 to 2.43 Å, where Y had 8 F at 2.17 to 2.35 Å, and lies 0.4 Å off the site.", "At a charge of 0, HSE06 leaves a force of 0.8 eV/Å, net of any in the perfect cell, on an atom, so that state might gain up to some tenths of an eV by relaxing. With self-interaction taken out, the study in r²SCAN traps a hole 3.40 eV from the valence-band top, at a charge of 0. Methods can differ by half an eV or more on such a carrier, even on one structure.", "No starting structure put a second hole into the first one's distortion, so a state with two may lie lower than any here, which would deepen its level or add one.", "In the study in r²SCAN, the last hole at a charge of +1 is bound hardly more deeply, if at all, than one that traps itself in the perfect crystal, which gains 1.95 eV with its self-interaction avoided. So it may belong or pass to the host, and that charge may not be stable. HSE06 often makes so wide a gap too narrow, by a few tenths of an eV or, in the widest, by over 2 eV, so levels may lie further from one edge or both than is given, and one just inside the true gap may be missed."]}, "run_times": {"this_property": ["Our DFT code, r²SCAN single point (36 atoms, 24 k-points): 19 s on 4 vCPUs (Intel Xeon).", "Our DFT code, HSE06 single point (36 atoms, 12 k-points): 1.7 min on 16 vCPUs (Intel Xeon).", "Our DFT code, r²SCAN single point with band energies (36 atoms, 48 k-points, bands at 4 k-points): 18 s on 16 vCPUs (Intel Xeon).", "Our DFT code, r²SCAN DFPT Γ-point phonons, permittivity and Born charges with their ground state (36 atoms, 24 k-points, further k-points of its own for the field's response): 2.0 min on 16 vCPUs (AMD EPYC).", "pydefect, finite-size charge corrections, 21 runs: 2 to 3 s each on 4 vCPUs (AMD EPYC), summing to 49 s.", "Its runs, timed or not, include those on the perfect crystal, and the semilocal search for the defect's structures."]}}